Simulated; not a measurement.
{"formula": "Cu2HgSiSe3S", "space_group": "Cm", "property": "quasiparticle band gap", "method": {"name": "G₀W₀ from r²SCAN with the DFT code's correction for the incomplete basis, without phonons or spin–orbit coupling, but for the values that name the coupling", "program": "The DFT code, with the basis correction from", "known_error": "In our tests on 40 compounds of Cu, G₀W₀ from r²SCAN with the basis correction and the self-energy's diagonal alone missed 26 measured band gaps by 0.3 eV on average (by 14% in the median) and by 0.8 at worst, and was too wide in 6 and too narrow in 20. It lay from 0.19 eV below to 0.78 eV above the 14 measured optical gaps, which excitons can lower, and differed from them by 7% in the median. Spin–orbit coupling was included in those tests."}, "notes": ["For the gap with spin–orbit coupling, each band edge is moved as the coupling moves it in r²SCAN."], "values": {"band_gap_eV": 0.94, "gap_type": "direct", "valence_top_at": "Γ", "conduction_bottom_at": "Γ", "least_direct_gap_eV": 0.94, "numerical_error_eV": 0.26, "quasiparticle_weight_at_valence_top": 0.67, "quasiparticle_weight_at_conduction_bottom": 0.72, "gap_between_the_same_states_in_r²SCAN_eV": 0.37, "gap_between_the_same_states_with_bare_exchange_eV": 7.7, "band_gap_with_spin_orbit_eV": 0.93, "least_direct_gap_with_spin_orbit_eV": 0.93}, "structure": {"cell": {"a": 8.026, "b": 8.051, "c": 6.669, "beta": 126.51}, "sites": [["Cu", "4b", 0, 0.2351, 0], ["Hg", "2a", 0.501, 0, 0.4883], ["Si", "2a", 1.0006, 0, 0.4774], ["Se", "2a", 0.6435, 0, 0.2122], ["Se", "4b", 0.1289, 0.2204, 0.7511], ["S", "2a", 0.0912, 0, 0.2314]], "relaxed_in": "r²SCAN", "starting_structure": "a calculated one from the Open Quantum Materials Database"}, "ground_state": {"method": "r²SCAN", "program": "dft", "energy_above_hull_meV_per_atom": 11, "band_gap_eV": 0.37, "band_gap_with_spin_orbit_eV": 0.35, "magnetic_order": "none"}, "notes_on_the_results": {"notes": ["On 60 k-points, with the screening and the empty bands cut off at 100 eV, G₀W₀'s gap is an unconverged 0.61 eV between the final edge states. Extrapolating the mesh, from 32 and 60 points, changes that by +0.07 eV. The DFT code's own correction for the incomplete basis, taken from two further runs on that finer mesh, one without it and one with it and with the program's own choice of bands and screening cutoff, changes it by +0.26 eV. The numerical error is about ±0.26 eV, mostly from the basis. The basis's share of that error isn't measured for this crystal, but is taken as 40% of the correction, and at least 0.25 eV.", "The compact d levels of Cu converge very slowly with the basis in GW, so where they form a band edge, the gap rests on the DFT code's correction for that basis, and may be off by a few tenths of an eV.", "Spin–orbit coupling changes r²SCAN's gap by under 0.02 eV.", "With the coupling, r²SCAN's least direct gap is 0.35 eV. Its bands are taken not to be inverted, since the states on the gap's two sides don't exchange their weights on the elements.", "As is usual, this G₀W₀ takes only the self-energy's diagonal, and linearises the quasiparticle equation. The weights Z are from the runs without the basis correction.", "The DFT code gives the quasiparticle levels and their correction for the basis, and our own scripts extrapolate them in k-points and interpolate them onto a denser mesh of k-points."]}, "run_times": {"this_property": ["G₀W₀@r²SCAN quasiparticle energies with their ground state (8 atoms, 32 k-points, 451 bands, 100 eV screening cutoff): 41 s on 4 vCPUs (AMD EPYC).", "G₀W₀@r²SCAN quasiparticle energies with their ground state (8 atoms, 60 k-points, 451 bands, 100 eV screening cutoff): 35 s on 16 vCPUs (AMD EPYC).", "r²SCAN single point with band energies, 3 runs (8 atoms): from 11 s (100 k-points, bands at 8 k-points) to 25 s (128 k-points, bands at 2 k-points) on 4 vCPUs (Intel Xeon), summing to 56 s.", "G₀W₀@r²SCAN quasiparticle energies without the basis correction, with their ground state (8 atoms, 60 k-points, 451 bands, 100 eV screening cutoff): 5.5 min on 4 vCPUs (Intel Xeon).", "G₀W₀@r²SCAN quasiparticle energies with the basis correction, with their ground state (8 atoms, 60 k-points, 295 bands, 100 eV screening cutoff): 5.7 min on 4 vCPUs (Intel Xeon).", "r²SCAN+SOC single point with band energies, 2 runs (8 atoms, 100 k-points): 15 s (bands at 8 k-points) and 16 s (with a search for the band edges over many further k-points) on 16 vCPUs (AMD EPYC).", "Together these used 69 vCPU-minutes."]}}